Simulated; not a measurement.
{"formula": "BN", "space_group": "F-43m", "property": "the optical frequencies, with the atoms that move in each", "method": {"name": "lattice dynamics at Γ, starting from the crystal as relaxed in r²SCAN", "program": "our DFT code", "run_in": "r²SCAN", "as_run": ["Our DFT code calculated the vibrations at Γ by perturbation theory in r²SCAN, for the relaxed crystal."], "in_general": "The harmonic frequencies at the zone centre of the primitive cell are calculated in the ground state's own method and magnetic order, for a metal or an insulator. They leave out the longitudinal shift, anharmonicity and the rest of the zone, so they can't show that a crystal is stable. Against 15 or more crystals' measurements, r²SCAN's and HSE06's highest frequency was typically 2 or 3% off, more if soft. Our DFT code gives the force constants, or VASP the forces on displaced atoms, from which our own scripts take them. The scripts impose the crystal's symmetry and the acoustic sum rule, and find the modes."}, "notes": ["Our DFT code calculated the vibrations at Γ by perturbation theory in r²SCAN, for the relaxed crystal."], "values": {"lowest_optical_vibration_at_Γ_in_cm⁻¹": 1044, "highest_vibration_at_Γ_without_the_longitudinal_shift_in_cm⁻¹": 1044}, "structure": {"cell": {"a": 3.61}, "sites": [["B", "4a", 0, 0, 0], ["N", "4c", 0.25, 0.25, 0.25]], "relaxed_in": "r²SCAN", "starting_structure": "a measured one from the Crystallography Open Database"}, "notes_on_the_results": {"notes": ["Optical vibrations at Γ in cm⁻¹: 1044 (×3). Its kinetic energy is 56% B and 44% N. In a polar crystal these are the transverse frequencies.", "Each element's frequency in cm⁻¹, if one of its atoms moved in every primitive cell, all in step, with the other atoms held, as a root mean square over sites and directions: B 784 and N 689. That leaves out the forces between an atom and its own copies, the nearest 2.6 Å away, so an atom that moved alone could be far faster. The root mean square of all the frequencies at Γ, with the three acoustic ones as zero, is 738 cm⁻¹."]}, "run_times": {"this_calculation": ["Our DFT code, r²SCAN DFPT Γ-point phonons with their ground state (2 atoms, 9×9×9 k-mesh): 5 s on 4 vCPUs (Intel Xeon)."]}}